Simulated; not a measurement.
{"formula": "ZnIn2Bi", "space_group": "P4/mmm", "property": "optical response and colour of a metal", "method": {"name": "r²SCAN+rVV10", "program": "dft", "known_error": "In our tests on 21 metals, its reflectance near 633 nm missed the measured one by 4 percentage points in the median, but by 19 to 28 in copper, TiN and AuAl₂, and in an earlier test by 38 in VN."}, "notes": ["The spectrum is that of independent particles, without local fields or spin–orbit coupling. The free electrons' damping isn't calculated, but taken as 0.1 eV. The transitions between bands are smeared by 0.1 eV, and their lifetimes, which would smooth peaks and dips, are left out.", "A reflectance is a flat surface's at normal incidence, and the colour is that of its mirror reflection in daylight. They and ε are means over polarisations. The film is free-standing and has that mean ε, and the sunlight is AM1.5G. The sphere is far smaller than the wavelength, and a value for a range is a mean over photon energy.", "The lowest plasmon is taken as the first energy at which ε₁ rises through zero with an ε₂ under 2, or under 5 if that zero is sharp. The strongest peak of energy loss can lie far higher. Over 8 eV ε₁ often grazes zero, so the plasmon can be many eV wide, and another zero could have counted. Its energy hasn't been tested against measurement."], "structure": {"cell": {"a": 3.374, "c": 8.61}, "sites": [["Zn", "1a", 0, 0, 0], ["In", "2h", 0.5, 0.5, 0.2095], ["Bi", "1b", 0, 0, 0.5]], "relaxed_in": "r²SCAN+rVV10", "starting_structure": "a calculated one from the Alexandria database"}, "values": {"unscreened_plasma_energy_of_free_electrons_eV": 8.8, "least_unscreened_plasma_energy_over_polarisations_eV": 7.38, "polarisation_of_plasmon_and_onset": "across c", "lowest_plasmon_eV": 11.46, "interband_onset_eV": null, "reflectance_percent": {"450 nm": 87, "550 nm": 87, "633 nm": 88, "650 nm": 87}, "permittivity_at_633_nm": {"ε1": -44, "ε2": 24}, "interband_ε2": {"0.5 eV": 58, "0.75 eV": 89, "1 eV": 102, "1.25 eV": 77, "1.5 eV": 45, "2 eV": 21, "3 eV": 7.0, "5 eV": 1.3}, "plasmonic_quality_−ε1/ε2_at_633_nm": 1.9, "colour_CIELAB": {"L*": 95, "a*": 1, "b*": 0, "C*": 1}, "sunlight_absorbed_by_an_opaque_piece_percent": 14, "daylight_through_a_10_nm_film_percent": 12, "width_of_hyperbolic_range_eV": 0.0, "absorption_of_a_small_sphere_in_water_um2_per_um3": {"400 to 700 nm": 4.2, "700 to 1350 nm": 1.1}, "mean_interband_ε2_from_800_to_2500_nm": 79}, "ground_state": {"method": "r²SCAN+rVV10", "program": "dft", "energy_above_hull_meV_per_atom": 139, "magnetic_order": "none"}, "notes_on_the_results": {"notes": ["The free electrons' plasma energy is 8.80 eV (9.4 across c and 7.4 along c). The plasmon is given for light polarised across c, where the crystal conducts best. With the transitions between bands, the lowest plasmon lies at 11.46 eV, where that polarisation's ε₁ rises through zero and ε₂, with the free electrons' part, is 0.39.", "Up to 8 eV, the mean ε₂ of the transitions between bands has a local peak of 103 at 1.0 eV. For light polarised across c, the ε₂ of the transitions between bands is already over 1 at 0.3 eV, the lowest energy that is looked at, so no onset is given. A clear window, in which it stays under 1 just above the plasmon, is looked for only where the plasmon lies under 5 eV.", "At 633 nm, depending on the polarisation, it reflects 89% across c and 84% along c, a contrast of 5 points.", "The absorption of a small sphere of it in water has no strong, clear peak between 0.5 and 5 eV, but rises to 68 μm² per μm³ by 5 eV. The sphere's plasmon needs ε₁ near −3.5 and a small ε₂.", "From 0.77 eV to 0.97 eV, ε₁ is negative for one polarisation and positive for another. But to count as hyperbolic it has to be larger in size than ε₂ in both, and no such range is 0.05 eV wide. Within that stretch it comes nearest at 0.86 eV, where ε is −97 + 113i across c and 15 + 100i along c."]}, "run_times": {"this_property": ["r²SCAN+rVV10 single point with independent-particle optics (4 atoms, 588 k-points, 147-point k-mesh for the optics, 57 bands, k·p interpolation between the k-points): 28 s on 4 vCPUs (AMD EPYC)."]}}